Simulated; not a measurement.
{"formula": "Ti5TaPt2", "space_group": "P-4m2", "property": "electric field gradients and quadrupole couplings", "method": {"name": "r²SCAN", "program": "dft", "known_error": "These runs use the DFT code's usual PAW data, as the ground state did."}, "notes": ["The gradients are for atoms at rest. Vzz is the tensor's principal value of largest size. A coupling is the size of eQVzz/h, for the isotope's tabulated quadrupole moment Q (Stone, IAEA, INDC(NDS)-0833, 2021). A site's number counts its element's sites in the structure's order.", "Spin–orbit coupling is left out, which can move the gradients at and beside Ta and Pt. In our tests it moved some heavy elements' by next to nothing, and Bi's in Bi₂Se₃ by over half.", "We haven't compared a gradient at Pt with measurement, so the known error doesn't cover it.", "The gradients are those of the magnetic state, whose order, uneven filling of the orbitals or slight distortion can give a site a gradient or an asymmetry that the structure's symmetry forbids. Where it makes a site's atoms differ, the largest is given. An NQR line leaves out the hyperfine field of that order, which would split it."], "caution": "Some of these results are doubtful; see the notes after them.", "values": {"sites": {"Ti1": {"Vzz_1e21_V_per_m2": 2.16, "asymmetry": 0.0, "isotope": "49Ti", "quadrupole_coupling_size_MHz": 12.9, "highest_NQR_line_MHz": 2.76}, "Ti2": {"Vzz_1e21_V_per_m2": 4.01, "asymmetry": 0.04, "isotope": "49Ti", "quadrupole_coupling_size_MHz": 24.0, "highest_NQR_line_MHz": 5.14}, "Ta": {"Vzz_1e21_V_per_m2": 32.7, "asymmetry": 0.0, "isotope": "181Ta", "quadrupole_coupling_size_MHz": 2504, "highest_NQR_line_MHz": 536}, "Pt": {"Vzz_1e21_V_per_m2": 4.11, "asymmetry": 0.88, "Vzz_axis": "at right angles to c"}}}, "structure": {"cell": {"a": 5.062, "c": 5.031}, "sites": [["Ti", "1a", 0, 0, 0], ["Ti", "4k", 0.2495, 0.5, 0.2464], ["Ta", "1d", 0, 0, 0.5], ["Pt", "2g", 0, 0.5, 0.7479]], "relaxed_in": "r²SCAN", "starting_structure": "a calculated one from the Open Quantum Materials Database"}, "ground_state": {"method": "r²SCAN", "program": "dft", "energy_above_hull_meV_per_atom": 0, "magnetic_order": "antiferromagnetic"}, "notes_on_the_results": {"notes": ["By Löwdin's projections in the DFT code, Pt's d orbitals hold 8.81 electrons, and dxy + dx²−y² − (dxz + dyz)/2 − dz² is 0.00, with z along the axis of Vzz. These counts move charge from anions to cations, so they compare only between sites with like neighbours, and to about 0.03 electron. A positive imbalance makes Vzz more positive, but uneven p orbitals, which aren't counted, often outweigh it.", "The gradient at Pt is what is left of large parts that cancel.", "At Ti1, Ti2 and Ta, a coarser mesh of k-points may change the gradient by up to a quarter, or by 0.04 × 10²¹ V/m² where it is small.", "Where the asymmetry is near 1, Vzz's sign and axis say little.", "The remaining notes are on the crystal's structure and ground state.", "DFT often gives a metal weak moments that the real one lacks, so this one's may not be real."]}, "run_times": {"this_property": ["r²SCAN single point with electric field gradients (8 atoms, 3,136 k-points, spin-polarised): 5.0 min on 16 vCPUs (Intel Xeon).", "r²SCAN single point with electric field gradients on a coarser k-mesh as a check (8 atoms, 1,458 k-points, spin-polarised): 4.7 min on 4 vCPUs (Intel Xeon).", "r²SCAN single point, 2 runs (8 atoms, 686 k-points, spin-polarised): 67 to 80 s each on 16 vCPUs (AMD EPYC).", "Together these used 2.3 vCPU-hours."]}}